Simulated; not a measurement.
{"title": "A matched pair for the selective deposition of Al₂O₃: Al(iBu)₃, with no inhibitor, on W(110) and on Si₃N₄", "precursor": "Al(iBu)₃ [triisobutylaluminium]", "series": ["Selective deposition: each precursor, with no inhibitor, on two surfaces. The first is bare W(110), and the second is amorphous Si₃N₄ with 4.3 NH₂ and 4.3 NH per nm²"], "method": "Plane-wave PAW DFT, on periodic slabs. Learned potentials quenched any glass and proposed the poses and paths, and r²SCAN+rVV10 refined the lowest, so it gives the structures, bond lengths and charges. The other functionals' energies are single points on those structures, with hybrids only where the slab has a gap. A lower pose or path may exist, and only a few sorts of first reaction were searched.", "known_errors": "Such calculations failed our test of whether they predict a measured selectivity. A kinetic rule, which we fixed beforehand, turned their energies into a call of growth on one surface, on the other, or with no selectivity. It was right for 22 of 50 published cases (44%), where always saying “no selectivity” is right for 25. Of the 25 selective cases it got 6 and had 3 backwards, and it called 9 of the other 25 selective. Where all the functionals agreed it was right for 19 of 38. On 24 further cases it got 11, as does that same guess. This tests the slabs, the energies and that rule together, and says nothing of any one energy's accuracy. The simpler comparisons of rates that are given here weren't tested themselves, and neither they nor the methods' agreement should be read as a forecast of whether or where a film grows. Each surface is one small, ideal patch, which is taken to stay as it is. A rate is that of the most reactive site that was found, however scarce, so a face with few such sites can seem as reactive as one with many. Steps, grain boundaries, dirt, later reactions, the precursor's decomposition in the gas and the growth of nuclei are left out, so a ratio of first steps' rates isn't a film's selectivity. This method's transition states missed our check against measurements: r²SCAN+rVV10 put 18 of 19, mostly of small molecules on silicon and metals, lower against the gas than experiments do, and was off by 0.38 eV on average (76% of their mean size, or 3.7 decades in a rate at 250 °C), and rev-vdW-DF2 by 0.30 eV (59%). A second check judged r²SCAN+rVV10's mean errors by pass marks that we fixed beforehand. Its measurements are mostly of small molecules, and its desorptions mostly of weakly bound ones, near 200 K. The 55 free-energy barriers to desorption from metals were 22% off, mostly too high, which passes, but is no better than guessing one value for all (rev-vdW-DF2 was 30% off, mostly too low, and misses). Without Au and Ag r²SCAN+rVV10's error is 32%, which would miss. The 31 on bare oxides and graphite were 18% off, which passes (rev-vdW-DF2 was 29% off, and misses). The 20 prefactors of desorption were 1.5 decades off, mostly too high, which only just passes, but is no better than guessing one value for all. The 16 free-energy barriers to a first reaction on metals were 26% off, mostly too low, which misses (rev-vdW-DF2 was 26% off, mostly too low, and misses). The 14 free-energy barriers to a layer's decomposition on metals were 51% off, mostly too high, which misses, and is no better than guessing one value for all (rev-vdW-DF2 was 50% off, and misses). The worst was four times too high, in a perfect layer that left its fragments no free site, and 3 more layers gave no value. The 10 chances that a precursor reacts at a collision were 4.2 decades off, too high in 8, which misses, and is no better than guessing one value for all (rev-vdW-DF2 was 4.0 decades off, too high in 8, and misses). About half of those references are our estimates from the dose that saturates a face, whereas the calculation is for its best site. The 12 chances that H₂ or CH₄ reacts at a collision with a metal were 1.6 decades off, too high in 12, which passes (rev-vdW-DF2 was 1.0 decades off, too high in 10, and passes). The 43 full layers' densities were 27% off, which misses. On metals the outcome was right for 42 of 43 molecules that react on heating, and 18 of 27 that leave whole, which misses. Another 5 of its slowest cases hadn't ended. No rate was checked for a precursor of Mo, Ru or Hf, on a native oxide, or for any precursor on a layer. The Si₃N₄ slab isn't in its lowest form. The values here count from the slab as it was prepared, unless they say otherwise.", "definitions": "Energies are electronic ones, in eV, with no zero-point term. A binding energy, a top and a reaction energy count from the surface and the molecule apart, and are negative where they lie lower. A reaction's top is its highest saddle, or what stands in for one, and its products may lie higher still. Its barrier is that top above the whole molecule's bound state, as it's given. No barrier was searched between that state and the gas or a path's start, so the desorption barrier is taken as the binding's size. A reaction's values are those of the site where its path was followed, and its product may lie lower at another. A table of the fastest reaction's rates takes each method's own fastest at each temperature. A star marks what is bound to the surface, and ·H a molecule or ligand that has taken up a hydrogen.", "rates": {"about": "Rates are by transition-state theory, from each named method's energies on r²SCAN+rVV10's structures, with a value for each temperature. The spread is the range of the methods' logarithms. rev-vdW-DF2 and optB88-vdW are close kin, so their agreement shows little. Gases are ideal, with their translation, rigid rotation, symmetry number and spin. Calculated vibrations are r²SCAN+rVV10's harmonic ones, of the whole molecule and of the surface's light atoms that it engages. A small imaginary one counts as real, and any under 50 cm⁻¹ is raised to that. Estimated vibrations come from a rule of ours, which turns a gas's rigid motions into soft vibrations and is fitted to calculated ones, so their prefactors are only typical ones. On 919 calculated states, most of them outside that fit, it misses the free energy's thermal part by 12% on average (about 13-fold in a rate at 280 °C), and by far more with bulky ligands, so it's shifted to match a like calculated state where there is one. Every site is taken to cover 0.2 nm², to match the calculated one, to ignore its neighbours and to trap each molecule that strikes it while it's empty. Desorption follows from that by detailed balance. “At once” marks a constant over kT/h, about 10¹³ s⁻¹, where this theory fails and no spread is given. A reaction's rate is how fast an unreacted site is converted for good, if that were its only reaction. A product can fall back until its by-product leaves, or until a further step uses it up, which is assumed to take a second. Only the time that a site spends unreacted is counted, so a rate can exceed that step's. An H atom that splits off an arriving molecule on a metal is assumed not to return. The rate includes the wait for a molecule, so it can't exceed the collisions, and methods that all reach that limit may still differ on the barrier. Tunnelling, other conformers and a weakly bound molecule's free gliding are left out, so the spread isn't the whole error. These are single steps on an ideal face, and not rates of growth.", "celsius": [150, 250, 350], "pressures_Pa": {"precursor": 10}}, "surfaces": {"W(110)": {"is": "bare W(110)", "work_function_eV": {"r²SCAN+rVV10": 4.99}}, "Si₃N₄": {"is": "amorphous Si₃N₄ with 4.3 NH₂ and 4.3 NH per nm²", "note": "This is one patch of 1.2 nm² of one glass, whose sites differ from each other and from other patches'. Its top has tetrahedra that share an edge, which may be unusually reactive.", "slab's_band_edges_from_the_vacuum_eV": {"r²SCAN+rVV10": {"highest_filled": -4.53, "lowest_empty": -0.76}, "HSE06-D3(BJ)": {"highest_filled": -5.15, "lowest_empty": -0.75}}}}, "precursor_on_the_clean_surfaces": {"W(110)": {"cell": "1.48 nm², 84 atoms before the gas, 3×3 k-points and 510 eV", "whole_molecule": {"held_by": "3 bonds between its Al and the face's W and 3 bonds between its C and the face's W", "shortest_distances_Å": {"its Al to the face's W": 2.71, "its C to the face's W": 2.57}, "its_most_stretched_bond": "C–H, by 5%", "bader_charge_of_the_bound_molecule_e": -0.1, "binding_energy_eV": {"r²SCAN+rVV10": -3.1, "rev-vdW-DF2": -2.59, "optB88-vdW": -2.54, "spread": "0.56 eV (18%)"}, "vibrations": "calculated", "desorption": {"log10_prefactor_per_second_at_250_C": 21.2, "log10_rate_constant_per_second": {"r²SCAN+rVV10": [-16.5, -9.2, -4.4], "rev-vdW-DF2": [-10.4, -4.4, -0.3], "optB88-vdW": [-9.8, -3.8, 0.2], "spread": [6.7, 5.4, 4.6]}}}, "fastest_reaction_by_r²SCAN+rVV10_at_250_C": {"equation": "Al(iBu)₃ → C₁₂H₂₆Al* + H*, by C–H scission", "doubts": ["Some of these results are doubtful; see the notes after them."], "sort": "scission of one of its C–H bonds", "lengths_at_its_top_Å": {"C–H, parting": 1.62}, "barrier_eV": {"r²SCAN+rVV10": 0.41, "rev-vdW-DF2": 0.39, "optB88-vdW": 0.45, "spread": "0.06 eV (15%)"}, "top_eV": {"r²SCAN+rVV10": -2.69, "rev-vdW-DF2": -2.2, "optB88-vdW": -2.09, "spread": "0.60 eV (22%)"}, "reaction_energy_eV": {"r²SCAN+rVV10": -4.13, "rev-vdW-DF2": -3.55, "optB88-vdW": -3.4, "spread": "0.73 eV (18%)"}, "vibrations": "calculated and estimated", "log10_prefactor_per_second_at_250_C": 13.5, "notes_on_the_results": {"doubts": ["Its reaction energy is that of a lower form of the product, to which no way was calculated."]}}, "log10_rate_of_the_fastest_reaction_per_site_per_second": {"r²SCAN+rVV10": [4.3, 4.2, 4.2], "rev-vdW-DF2": [4.3, 4.2, 4.2], "optB88-vdW": [4.3, 4.2, 4.2], "spread": [0.0, 0.0, 0.0]}, "other_reactions": [{"equation": "Al(iBu)₃ → Al(iBu)₂* + iBu*", "r²SCAN+rVV10": {"top_eV": -3.03, "reaction_energy_eV": -3.81}}]}, "Si₃N₄": {"cell": "2.33 nm², 210 atoms before the gas, 1×1 k-points and 510 eV", "whole_molecule": {"held_by": "1 bond between its Al and the face's N", "shortest_distances_Å": {"its Al to the face's N": 2.02}, "bader_charge_of_the_bound_molecule_e": -0.02, "binding_energy_eV": {"r²SCAN+rVV10": -1.98, "rev-vdW-DF2": -1.78, "optB88-vdW": -2.12, "HSE06-D3(BJ)": -2.15, "ωB97M-V": -2.09, "spread": "0.37 eV (19%)"}, "vibrations": "calculated", "desorption": {"log10_prefactor_per_second_at_250_C": 20.0, "log10_rate_constant_per_second": {"r²SCAN+rVV10": [-2.4, 1.9, 4.8], "rev-vdW-DF2": [0.0, 3.8, 6.4], "optB88-vdW": [-4.1, 0.5, 3.7], "HSE06-D3(BJ)": [-4.5, 0.2, 3.4], "ωB97M-V": [-3.7, 0.9, 3.9], "spread": [4.5, 3.6, 3.0]}}}, "fastest_reaction_by_r²SCAN+rVV10_at_250_C": {"equation": "N–H* + Al(iBu)₃ → N–Al(iBu)₂* + isobutane", "doubts": ["Some of these results are doubtful; see the notes after them."], "sort": "exchange of its iBu with the face's N–H", "lengths_at_its_top_Å": {"N–H, parting": 1.44, "H–N, forming": 1.24, "N–Al, forming": 1.97}, "barrier_eV": {"r²SCAN+rVV10": 1.14, "rev-vdW-DF2": 1.16, "optB88-vdW": 1.22, "HSE06-D3(BJ)": 1.18, "ωB97M-V": 1.31, "spread": "0.17 eV (15%)"}, "top_eV": {"r²SCAN+rVV10": -0.84, "rev-vdW-DF2": -0.62, "optB88-vdW": -0.9, "HSE06-D3(BJ)": -0.97, "ωB97M-V": -0.78, "spread": "0.35 eV (42%)"}, "reaction_energy_with_the_by_product_in_the_gas_eV": {"r²SCAN+rVV10": -2.49, "rev-vdW-DF2": -2.29, "optB88-vdW": -2.5, "HSE06-D3(BJ)": -2.59, "ωB97M-V": -2.5, "spread": "0.30 eV (12%)"}, "the_same_with_the_product_settled_to_a_lower_form_which_the_rates_do_not_use_eV": {"r²SCAN+rVV10": -2.6, "rev-vdW-DF2": -2.4, "optB88-vdW": -2.63, "HSE06-D3(BJ)": -2.69, "ωB97M-V": -2.63, "spread": "0.29 eV (11%)"}, "desorption_barrier_of_the_by_product_eV": {"r²SCAN+rVV10": 0.41, "rev-vdW-DF2": 0.39, "optB88-vdW": 0.55, "HSE06-D3(BJ)": 0.48, "ωB97M-V": 0.47, "spread": "0.16 eV (39%)"}, "vibrations": "calculated", "log10_prefactor_per_second_at_250_C": 10.7, "notes_on_the_results": {"doubts": ["Its top is that of an earlier step, on the one way that DFT traced back from its path's start, and another way might be lower."]}}, "log10_rate_of_the_fastest_reaction_per_site_per_second": {"r²SCAN+rVV10": [-1.9, 0.5, 1.4], "rev-vdW-DF2": [-2.2, 0.1, -0.3], "optB88-vdW": [-2.9, -0.3, 1.4], "HSE06-D3(BJ)": [-2.4, 0.1, 1.7], "ωB97M-V": [-3.9, -1.1, 0.6], "spread": [2.0, 1.6, 2.0]}}}, "comparison": {"about": "These are calculated steps on ideal slabs, and no forecast of whether or where a film grows, even where the methods agree. A rule that we built on such steps called 22 of 50 published cases of selective deposition rightly (44%), where always saying “no selectivity” gets 25. What follows comes from the same states as the rates above. The precursor's uptake is how often an empty site gains it for at least a second. Where the bound molecule stays that long, every collision is assumed to count, less any that a calculated saddle before that state turns back. Otherwise it's the collisions times the chance of its likeliest reaction that leaves its central atom there. It has a range where a product can fall back or carry that atom off, or where the whole molecule, if it ignored its neighbours, would fill most sites but leaves within a second, as the further step that uses that state up takes a second or no time. Where r²SCAN+rVV10 has a by-product leave within that second, its calculated exit is the further step, and gives no range.", "log10_of_the_precursor's_uptake_on_W(110)_over_that_on_Si₃N₄": {"r²SCAN+rVV10": [0.0, "0.0 to 1.4", 2.6], "rev-vdW-DF2": [0.0, "0.0 to 3.5", 4.4], "optB88-vdW": [0.0, 0.9, "0.0 to 2.2"], "spread": [0.0, 2.6, 4.4]}, "at_250_C": "By r²SCAN+rVV10, on W(110) the precursor binds by 3.1 eV and stays, and is assumed to be taken up at every collision, which is an upper limit, as any barrier on its way in is left out. On Si₃N₄ the precursor is taken up by reacting (N–H* + Al(iBu)₃ → N–Al(iBu)₂* + isobutane), at about 10^3 s⁻¹, or at about 10^4 s⁻¹ if the whole molecule, which fills most sites but leaves within a second, is used up at once. On Si₃N₄ that uptake is an empty site's, but most sites hold the whole molecule, and so react at about 10^1 s⁻¹. On Si₃N₄ that reaction may have an easier way than the one that is given, so the rate may be too low. Its calculated uptake is left undecided between the two by r²SCAN+rVV10 and rev-vdW-DF2, but within tenfold on the two by optB88-vdW. It's over 1 s⁻¹ on both by all 3 methods."}, "run_times": {"about": "Measured hours of all the calculations that this pair draws on, most of which other records share. A card is a GPU.", "programs": ["dft", "dft", "PET-MAD-S 1.6.0", "dft-python", "simple-dftd3 1.7"], "r²SCAN+rVV10": {"core_hours": 931.15}, "rev-vdW-DF2": {"core_hours": 62.17}, "optB88-vdW": {"core_hours": 42.06}, "HSE06-D3(BJ)": {"core_hours": 36.7}, "ωB97M-V": {"core_hours": 74.05, "card_hours": 0.01}, "searches, and other runs": {"core_hours": 198.96, "card_hours": 0.06}}}